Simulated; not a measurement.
{"formula": "Cs2AgVS4", "space_group": "Fddd", "property": "relaxed structure and ground state", "method": {"name": "AM05", "program": "VASP 6.6.1", "in_general": "The crystal is relaxed with density functional theory in VASP, a plane-wave PAW code, using AM05, a GGA functional, with spin. DFT starts from a learned potential's guess (PET-MAD or PET-OMat) where that lies near the starting structure, and from the starting structure too where the guess goes far. A few collinear magnetic orders are tried wherever a moment survives, and the relaxation keeps the starting symmetry unless such an order lowers it. All this is at 0 K, for perfectly ordered crystals, without zero-point energy, spin–orbit coupling, a Hubbard U or long-range dispersion forces. VASP gives the energies, forces and stresses, and our own optimiser moves the atoms and the cell, with the stress corrected for the finite cutoff."}, "structure": {"origin_choice": 2, "cell": {"a": 5.746, "b": 14.24, "c": 24.613}, "sites": [["Cs", "16g", 0.125, 0.125, 0.447], ["Ag", "8a", 0.125, 0.125, 0.125], ["V", "8b", 0.125, 0.125, 0.625], ["S", "32h", 0.0809, 0.2842, 0.9268]], "relaxed_in": "AM05", "starting_structure": "a measured one from the Crystallography Open Database", "before_relaxation": {"space_group": "Fddd", "origin_choice": 2, "cell": {"a": 5.846, "b": 13.943, "c": 24.241}, "sites": [["Cs", "16g", 0.125, 0.125, 0.446], ["Ag", "8a", 0.125, 0.125, 0.125], ["V", "8b", 0.125, 0.125, 0.625], ["S", "32h", 0.0788, 0.2821, 0.9278]]}}, "values": {"volume_Å3_per_atom": 31.47, "density_g_per_cm3": 3.65, "band_gap_eV": 1.4, "least_direct_gap_eV": 1.58, "magnetic_order": "none"}, "measured": ["Measured at an unlisted temperature: a = 5.846 Å, b = 13.943 Å and c = 24.241 Å (Tillinski et al., Zeitschrift für anorganische und allgemeine Chemie, 1998; COD 1509287). The relaxed volume is 1.9% larger. In the measured cell, the relaxed fractional coordinates put every atom within 0.04 Å of its measured place."], "notes_on_the_results": {"notes": ["Relaxed Cs₂AgVS₄: space group Fddd, 16 atoms in the primitive cell, 31.47 Å³ per atom, 3.65 g/cm³", "Neighbours: Cs has 8 S at 3.50 to 3.89 Å. Ag has 4 S at 2.48 Å and 2 V at 2.87 Å [AgS₄ tetrahedron, angles 94 to 118°]. V has 4 S at 2.17 Å and 2 Ag at 2.87 Å [VS₄ tetrahedron, angles 107 to 114°]. S has 1 V at 2.17 Å, 1 Ag at 2.48 Å (V–S–Ag 76°) and 4 Cs at 3.50 to 3.89 Å.", "Elemental S couldn't be calculated in AM05, so there is no formation energy.", "Magnetism: no moments survive from a start with parallel spins.", "Band gap (AM05): 1.40 eV, indirect, from a point near k = (0.52, 0, 0.05) to Γ. The least direct gap is 1.58 eV, at a point near k = (0.5, 0, 0.05). Here k is in the reciprocal axes of the conventional cell."]}, "run_times": {"this_calculation": ["VASP, AM05 single point, 2 runs (16 atoms): 2.0 min (48 k-points) and 2.2 min (15 k-points, spin-polarised, light settings) on 32 vCPUs.", "The learned potential PET-OMat, finite-difference Hessian to precondition DFT's relaxation (16 atoms): 10 s on 4 vCPUs (AMD EPYC).", "VASP, AM05 relaxation (16 atoms, 15 k-points, 3 steps): 1.8 min on 32 vCPUs (AMD EPYC).", "VASP, AM05 single point with band energies (16 atoms, 20 k-points, bands at 130 k-points): 10 min on 32 vCPUs (Intel Xeon).", "Together these used 8.7 vCPU-hours."]}}